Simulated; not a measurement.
{"formula": "GaSe2", "space_group": "P-1", "property": "lattice thermal conductivity", "of": {"temperature_K": 300}, "method": {"name": "harmonic phonons by finite displacements in r²SCAN+rVV10", "program": "Our DFT code for the forces and phonopy 4.13 for the interpolation, with our own scripts for the force constants and sums", "known_error": "In our tests of r²SCAN, 11 of 136 crystals with a measured structure had an imaginary mode, and in 7 crystals whose lowest mode was at 20i to 73i cm⁻¹, VASP's lay within 9 cm⁻¹ of it."}, "notes": ["Wavevectors q are in the reciprocal axes of the conventional cell."], "caution": "Some of these results are doubtful; see the notes after them.", "structure": {"cell": {"a": 3.828, "b": 6.306, "c": 7.015, "alpha": 109.19, "beta": 90.65, "gamma": 91.36}, "sites": [["Ga", "2i", 0.2298, 0.3238, 0.3395], ["Se", "2i", 0.1189, 0.1734, -0.0078], ["Se", "2i", 0.2711, 0.7396, 0.4638]], "relaxed_in": "r²SCAN+rVV10", "starting_structure": "a calculated one from the Alexandria database"}, "values": {"conductivity_W_per_m_K": null}, "ground_state": {"method": "r²SCAN+rVV10", "program": "our DFT code", "energy_above_hull_meV_per_atom": 105, "magnetic_order": "none"}, "notes_on_the_results": {"notes": ["No conductivity was calculated, since the Boltzmann equation needs every phonon to be real.", "There are imaginary modes at 1 of the 8 wavevectors that were calculated. The lowest calculated mode is 18i cm⁻¹ at q = (0, 1/2, 0). It has 87% of its kinetic energy on Se and 13% on Ga. Se moves furthest. So the crystal would probably distort at 0 K, unless zero-point motion prevents it. Heat can make such a structure stable, which harmonic phonons can't show.", "The remaining notes are on the crystal's structure and ground state.", "At its size, the gap in r²SCAN+rVV10 is typically 20 to 40% too narrow, by our tests, and can be under half the real one."]}, "run_times": {"this_property": ["Our DFT code, r²SCAN+rVV10 single point, 19 runs (6 atoms, 192 k-points): 22 to 26 s each on 4 vCPUs (AMD EPYC), summing to 7.7 min.", "Our DFT code, r²SCAN+rVV10 single point, 63 runs (12 atoms, 96 k-points): 13 to 19 s each on 16 vCPUs (AMD EPYC), summing to 17 min.", "Our DFT code, r²SCAN DFPT permittivity and Born charges with their ground state (6 atoms, 140 k-points, further k-points of its own for the field's response): 39 s on 16 vCPUs (AMD EPYC).", "phonopy, phonon spectrum and thermal properties from given force constants (6 atoms): 3 s on 4 vCPUs (AMD EPYC).", "phonopy, phonon density of states from given force constants (6 atoms): 2 s on 4 vCPUs (AMD EPYC).", "Together these used 5.2 vCPU-hours."]}}